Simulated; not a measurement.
{"material": "Zn₀.₅Cd₀.₅S/In₀.₅₆₂₅Al₀.₄₃₇₅As₀.₃₁₂₅P₀.₆₈₇₅ on Ge₀.₉₆₈₇₅Sn₀.₀₃₁₂₅(110)", "family": "junctions between semiconductors of different families", "design": {"substrate": "Ge0.96875Sn0.03125", "face": "110", "first": "Zn0.5Cd0.5S", "second": "In0.5625Al0.4375As0.3125P0.6875"}, "junction": "Zn₀.₅Cd₀.₅S/In₀.₅₆₂₅Al₀.₄₃₇₅As₀.₃₁₂₅P₀.₆₈₇₅ on Ge₀.₉₆₈₇₅Sn₀.₀₃₁₂₅(110)", "substrate": "Ge0.96875Sn0.03125", "face": "110", "method": "VASP 6.6.1. Each layer is strained to the substrate's lattice and relaxed in r²SCAN+rVV10. Its band edges are HSE06's, plus the shift that spin–orbit coupling gives the valence edge in r²SCAN. A superlattice of the two, relaxed in r²SCAN, lines them up. An alloy's conduction edge is the centre of its lowest unfolded valley. In the second layer, high levels have a lower weight in that centre, which falls to nothing between 1.2 and 1.6 eV above the mean energy of the lower half of the valley's weight. In both layers, the small cell gives only each valley's mean over its equivalent points, which is split as the same strain splits it in the parent crystals, by their HSE06 runs. A parent with no gap, or with no run under this sign of strain, takes a similar crystal's splitting. An alloy's valence edge comes from the centre of its cell's three top levels, split again by the standard three-band formula, with its parents' calculated splitting under this strain and the cell's own strength of spin–orbit coupling.", "check_against_measurements": {"summary": "Against 14 measured junctions between families, the barrier for holes missed by 0.38 eV on average and by up to 0.75. Ten have germanium or its tin alloy as one side, six of them from one laboratory, and all ten steps came out too large in size. Only two join a III–V to a II–VI, and both came out about 0.2 eV too small. The other two, with silicon and copper chloride, came out 0.6 eV too small, and silicon-rich layers were left out of these rules after that was seen. Ten were measured on (001), where the offset depends on the interface's make-up, and all were calculated on (110). Barriers for electrons missed by 0.34 on average, their changes were no better than predicting none, and the gaps weren't scored.", "properties": {"barrier for holes": {"bar": "missed, with values 0.38 eV off on average against a bar of 0.34, though its error in a change is 0.17 where predicting no change has 0.49", "least_change_taken_as_resolved": "0.65 eV"}}, "failed": {"barrier for electrons": "an error in a change of 0.34 eV, against a bar of 0.17 and 0.33 for predicting no change"}}, "limits": "The atoms are at rest and the interfaces abrupt. Each layer is taken as coherent and uniform, whether or not it could be grown so. This method's gaps are mostly too small, by up to about 0.3 eV in cubic III–V compounds, 0.5 in cubic II–VI ones and 0.9 in ZnO, so it can close a narrow gap that is really open. Real interfaces between families mix and dope each other, which is left out. Against the centre of the top levels in cells of 256 atoms, in r²SCAN without spin–orbit coupling, an alloy's valence edge was mostly within 0.04 eV, but up to 0.12 too low in alloys of very unlike anions, whose highest, partly localised level lay up to 0.18 above it. The small cell also mixes the valleys, so the conduction edge can lie 0.3 eV or more above the cell's lowest level, and is then uncertain by about 0.1. The check against measurements was made without the lower weight of high levels or the parents' splitting of the valleys, so it doesn't test those steps.", "definition": "A barrier is the step in energy that a carrier meets in passing from the first layer into the second, as the mean of the superlattice's two interfaces. For electrons it is the second layer's conduction edge less the first's, and for holes the first layer's valence edge less the second's.", "barriers_eV": {"HSE06": {"electrons": null, "holes": null}, "HSE06 with spin–orbit coupling": {"electrons": null, "holes": null}}, "alignment_as_calculated": null, "first_layer": {"material": "Zn0.5Cd0.5S", "cell": "one special quasirandom structure of 32 atoms", "unstrained_a_by_Vegards_law_A": 5.617, "mean_strain_in_plane_percent": 1.09, "strain_along_growth_axis_percent": -1.14, "mean_tensile_stress_in_plane_GPa": 1.4, "mean_bond_lengths_A": {"Cd–S": 2.536, "Zn–S": 2.354}, "band_gap_eV": {"HSE06": 2.5, "HSE06 with spin–orbit coupling": 2.495}, "HSE06_valleys_above_conduction_edge_eV": {"Γ": [0.0], "L": [1.58, 1.58, 1.72, 1.72], "X": [1.83, 1.83, 1.84], "Δ": [1.96, 1.96, 1.97]}, "splitting_of_top_two_valence_bands_from_its_parents_under_this_strain_eV": 0.082, "small_cells_own_highest_level_above_the_valence_edge_eV": 0.021, "structure_before_relaxing": {"cell_A": [[8.03, 0.0, 0.0], [0.0, 11.356, 0.0], [0.0, 0.0, 7.892]], "symbols": ["Zn", "S", "Zn", "S", "Cd", "S", "Zn", "S", "Zn", "S", "Zn", "S", "Zn", "S", "Cd", "S", "Cd", "S", "Zn", "S", "Cd", "S", "Cd", "S", "Zn", "S", "Cd", "S", "Cd", "S", "Cd", "S"], "positions_A": [[0.0, 0.0, 0.987], [0.0, 1.42, 2.96], [2.007, 2.839, 2.96], [2.007, 4.258, 0.987], [0.0, 0.0, 4.933], [0.0, 1.42, 6.906], [2.007, 2.839, 6.906], [2.007, 4.258, 4.933], [0.0, 5.678, 0.987], [0.0, 7.098, 2.96], [2.007, 8.517, 2.96], [2.007, 9.936, 0.987], [0.0, 5.678, 4.933], [0.0, 7.098, 6.906], [2.007, 8.517, 6.906], [2.007, 9.936, 4.933], [4.015, 0.0, 0.987], [4.015, 1.42, 2.96], [6.022, 2.839, 2.96], [6.022, 4.258, 0.987], [4.015, 0.0, 4.933], [4.015, 1.42, 6.906], [6.022, 2.839, 6.906], [6.022, 4.258, 4.933], [4.015, 5.678, 0.987], [4.015, 7.098, 2.96], [6.022, 8.517, 2.96], [6.022, 9.936, 0.987], [4.015, 5.678, 4.933], [4.015, 7.098, 6.906], [6.022, 8.517, 6.906], [6.022, 9.936, 4.933]]}, "structure_after_relaxing": {"cell_A": [[8.03, 0.0, 0.0], [0.0, 11.356, 0.0], [0.0, 0.0, 7.853]], "symbols": ["Zn", "S", "Zn", "S", "Cd", "S", "Zn", "S", "Zn", "S", "Zn", "S", "Zn", "S", "Cd", "S", "Cd", "S", "Zn", "S", "Cd", "S", "Cd", "S", "Zn", "S", "Cd", "S", "Cd", "S", "Cd", "S"], "positions_A": [[0.034, 0.07, 1.024], [0.001, 1.58, 2.821], [1.973, 2.903, 2.906], [2.007, 4.273, 0.984], [0.045, 0.065, 4.859], [0.136, 1.443, 6.987], [1.974, 2.896, 6.916], [1.877, 4.14, 4.91], [0.036, 5.598, 1.018], [0.131, 6.962, 2.943], [1.969, 8.437, 2.908], [1.871, 9.948, 1.11], [0.037, 5.59, 4.869], [0.003, 6.829, 6.87], [1.963, 8.438, 6.922], [2.004, 9.807, 4.794], [3.966, 0.043, 1.028], [4.017, 1.711, 2.939], [6.059, 2.912, 2.905], [6.021, 4.399, 1.103], [3.965, 0.057, 4.857], [3.895, 1.578, 6.872], [6.071, 2.888, 6.919], [6.143, 4.269, 4.795], [3.976, 5.609, 1.018], [3.894, 7.097, 2.82], [6.07, 8.42, 2.9], [6.144, 10.089, 0.987], [3.968, 5.585, 4.86], [4.018, 6.962, 6.983], [6.073, 8.434, 6.922], [6.02, 9.949, 4.908]]}}, "second_layer": {"material": "In0.5625Al0.4375As0.3125P0.6875", "cell": "one special quasirandom structure of 32 atoms", "unstrained_a_by_Vegards_law_A": 5.764, "mean_strain_in_plane_percent": -1.49, "strain_along_growth_axis_percent": 0.84, "mean_tensile_stress_in_plane_GPa": -1.9, "mean_bond_lengths_A": {"Al–As": 2.433, "Al–P": 2.377, "In–As": 2.594, "In–P": 2.529}, "band_gap_eV": {"HSE06": 1.994, "HSE06 with spin–orbit coupling": 1.955}, "HSE06_valleys_above_conduction_edge_eV": {"X": [0.12, 0.12, 0.0], "Δ": [0.22, 0.22, 0.1], "Γ": [0.12], "L": [0.58, 0.58, 0.34, 0.34]}, "splitting_of_top_two_valence_bands_from_its_parents_under_this_strain_eV": 0.085, "small_cells_own_highest_level_above_the_valence_edge_eV": 0.046, "structure_before_relaxing": {"cell_A": [[8.03, 0.0, 0.0], [0.0, 11.356, 0.0], [0.0, 0.0, 8.225]], "symbols": ["In", "As", "Al", "As", "Al", "As", "In", "P", "In", "P", "Al", "P", "In", "P", "In", "P", "Al", "As", "In", "P", "Al", "P", "In", "P", "In", "P", "Al", "As", "Al", "P", "In", "P"], "positions_A": [[0.0, 0.0, 1.028], [0.0, 1.42, 3.085], [2.007, 2.839, 3.085], [2.007, 4.258, 1.028], [0.0, 0.0, 5.141], [0.0, 1.42, 7.197], [2.007, 2.839, 7.197], [2.007, 4.258, 5.141], [0.0, 5.678, 1.028], [0.0, 7.098, 3.085], [2.007, 8.517, 3.085], [2.007, 9.936, 1.028], [0.0, 5.678, 5.141], [0.0, 7.098, 7.197], [2.007, 8.517, 7.197], [2.007, 9.936, 5.141], [4.015, 0.0, 1.028], [4.015, 1.42, 3.085], [6.022, 2.839, 3.085], [6.022, 4.258, 1.028], [4.015, 0.0, 5.141], [4.015, 1.42, 7.197], [6.022, 2.839, 7.197], [6.022, 4.258, 5.141], [4.015, 5.678, 1.028], [4.015, 7.098, 3.085], [6.022, 8.517, 3.085], [6.022, 9.936, 1.028], [4.015, 5.678, 5.141], [4.015, 7.098, 7.197], [6.022, 8.517, 7.197], [6.022, 9.936, 5.141]]}, "structure_after_relaxing": {"cell_A": [[8.03, 0.0, 0.0], [0.0, 11.356, 0.0], [0.0, 0.0, 8.22]], "symbols": ["In", "As", "Al", "As", "Al", "As", "In", "P", "In", "P", "Al", "P", "In", "P", "In", "P", "Al", "As", "In", "P", "Al", "P", "In", "P", "In", "P", "Al", "As", "Al", "P", "In", "P"], "positions_A": [[0.054, -0.045, 1.086], [0.09, 1.439, 3.22], [2.051, 2.848, 3.16], [2.013, 4.165, 1.121], [0.008, -0.098, 5.09], [-0.009, 1.289, 7.075], [2.079, 2.807, 7.105], [2.131, 4.285, 5.027], [-0.016, 5.769, 1.08], [0.007, 7.315, 3.105], [2.048, 8.566, 3.121], [2.126, 9.863, 1.126], [0.029, 5.717, 5.09], [0.014, 7.114, 7.18], [2.042, 8.57, 7.158], [2.016, 9.98, 5.038], [3.96, -0.032, 1.025], [3.918, 1.308, 3.091], [5.977, 2.872, 3.11], [6.015, 4.259, 1.021], [4.004, -0.063, 5.132], [4.012, 1.175, 7.179], [5.941, 2.828, 7.154], [5.912, 4.369, 5.133], [4.028, 5.783, 1.084], [4.013, 7.2, 3.221], [5.989, 8.539, 3.162], [5.911, 9.885, 1.126], [3.999, 5.726, 5.096], [3.997, 7.002, 7.075], [5.988, 8.541, 7.105], [6.012, 10.005, 5.022]]}}, "superlattice_before_relaxing": {"cell_A": [[8.03, 0.0, 0.0], [0.0, 11.356, 0.0], [0.0, 0.0, 32.146]], "symbols": ["Zn", "S", "Zn", "S", "Cd", "S", "Zn", "S", "Zn", "S", "Zn", "S", "Zn", "S", "Cd", "S", "Cd", "S", "Zn", "S", "Cd", "S", "Cd", "S", "Zn", "S", "Cd", "S", "Cd", "S", "Cd", "S", "Zn", "S", "Zn", "S", "Cd", "S", "Zn", "S", "Zn", "S", "Zn", "S", "Zn", "S", "Cd", "S", "Cd", "S", "Zn", "S", "Cd", "S", "Cd", "S", "Zn", "S", "Cd", "S", "Cd", "S", "Cd", "S", "In", "As", "Al", "As", "Al", "As", "In", "P", "In", "P", "Al", "P", "In", "P", "In", "P", "Al", "As", "In", "P", "Al", "P", "In", "P", "In", "P", "Al", "As", "Al", "P", "In", "P", "In", "As", "Al", "As", "Al", "As", "In", "P", "In", "P", "Al", "P", "In", "P", "In", "P", "Al", "As", "In", "P", "Al", "P", "In", "P", "In", "P", "Al", "As", "Al", "P", "In", "P"], "positions_A": [[0.034, 0.07, 1.024], [0.001, 1.58, 2.821], [1.973, 2.903, 2.906], [2.007, 4.273, 0.984], [0.045, 0.065, 4.859], [0.136, 1.443, 6.987], [1.974, 2.896, 6.916], [1.877, 4.14, 4.91], [0.036, 5.598, 1.018], [0.131, 6.962, 2.943], [1.969, 8.437, 2.908], [1.871, 9.948, 1.11], [0.037, 5.59, 4.869], [0.003, 6.829, 6.87], [1.963, 8.438, 6.922], [2.004, 9.807, 4.794], [3.966, 0.043, 1.028], [4.017, 1.711, 2.939], [6.059, 2.912, 2.905], [6.021, 4.399, 1.103], [3.965, 0.057, 4.857], [3.895, 1.578, 6.872], [6.071, 2.888, 6.919], [6.143, 4.269, 4.795], [3.976, 5.609, 1.018], [3.894, 7.097, 2.82], [6.07, 8.42, 2.9], [6.144, 10.089, 0.987], [3.968, 5.585, 4.86], [4.018, 6.962, 6.983], [6.073, 8.434, 6.922], [6.02, 9.949, 4.908], [0.034, 0.07, 8.877], [0.001, 1.58, 10.675], [1.973, 2.903, 10.759], [2.007, 4.273, 8.838], [0.045, 0.065, 12.713], [0.136, 1.443, 14.841], [1.974, 2.896, 14.77], [1.877, 4.14, 12.763], [0.036, 5.598, 8.871], [0.131, 6.962, 10.796], [1.969, 8.437, 10.761], [1.871, 9.948, 8.964], [0.037, 5.59, 12.722], [0.003, 6.829, 14.724], [1.963, 8.438, 14.775], [2.004, 9.807, 12.647], [3.966, 0.043, 8.881], [4.017, 1.711, 10.793], [6.059, 2.912, 10.758], [6.021, 4.399, 8.956], [3.965, 0.057, 12.711], [3.895, 1.578, 14.725], [6.071, 2.888, 14.772], [6.143, 4.269, 12.649], [3.976, 5.609, 8.871], [3.894, 7.097, 10.674], [6.07, 8.42, 10.753], [6.144, 10.089, 8.841], [3.968, 5.585, 12.713], [4.018, 6.962, 14.836], [6.073, 8.434, 14.775], [6.02, 9.949, 12.762], [0.054, 11.311, 16.793], [0.09, 1.439, 18.926], [2.051, 2.848, 18.867], [2.013, 4.165, 16.828], [0.008, 11.258, 20.797], [8.021, 1.289, 22.782], [2.079, 2.807, 22.812], [2.131, 4.285, 20.734], [8.013, 5.769, 16.787], [0.007, 7.315, 18.812], [2.048, 8.566, 18.827], [2.126, 9.863, 16.833], [0.029, 5.717, 20.797], [0.014, 7.114, 22.887], [2.042, 8.57, 22.864], [2.016, 9.98, 20.745], [3.96, 11.324, 16.732], [3.918, 1.308, 18.798], [5.977, 2.872, 18.817], [6.015, 4.259, 16.727], [4.004, 11.293, 20.839], [4.012, 1.175, 22.886], [5.941, 2.828, 22.861], [5.912, 4.369, 20.84], [4.028, 5.783, 16.791], [4.013, 7.2, 18.928], [5.989, 8.539, 18.869], [5.911, 9.885, 16.833], [3.999, 5.726, 20.803], [3.997, 7.002, 22.782], [5.988, 8.541, 22.812], [6.012, 10.005, 20.729], [0.054, 11.311, 25.013], [0.09, 1.439, 27.146], [2.051, 2.848, 27.087], [2.013, 4.165, 25.048], [0.008, 11.258, 29.016], [8.021, 1.289, 31.002], [2.079, 2.807, 31.031], [2.131, 4.285, 28.954], [8.013, 5.769, 25.007], [0.007, 7.315, 27.032], [2.048, 8.566, 27.047], [2.126, 9.863, 25.053], [0.029, 5.717, 29.017], [0.014, 7.114, 31.107], [2.042, 8.57, 31.084], [2.016, 9.98, 28.965], [3.96, 11.324, 24.952], [3.918, 1.308, 27.018], [5.977, 2.872, 27.037], [6.015, 4.259, 24.947], [4.004, 11.293, 29.059], [4.012, 1.175, 31.105], [5.941, 2.828, 31.081], [5.912, 4.369, 29.06], [4.028, 5.783, 25.011], [4.013, 7.2, 27.147], [5.989, 8.539, 27.088], [5.911, 9.885, 25.053], [3.999, 5.726, 29.022], [3.997, 7.002, 31.002], [5.988, 8.541, 31.032], [6.012, 10.005, 28.949]]}, "superlattice_after_relaxing": {"cell_A": [[8.03, 0.0, 0.0], [0.0, 11.356, 0.0], [0.0, 0.0, 32.146]], "symbols": ["Zn", "S", "Zn", "S", "Cd", "S", "Zn", "S", "Zn", "S", "Zn", "S", "Zn", "S", "Cd", "S", "Cd", "S", "Zn", "S", "Cd", "S", "Cd", "S", "Zn", "S", "Cd", "S", "Cd", "S", "Cd", "S", "Zn", "S", "Zn", "S", "Cd", "S", "Zn", "S", "Zn", "S", "Zn", "S", "Zn", "S", "Cd", "S", "Cd", "S", "Zn", "S", "Cd", "S", "Cd", "S", "Zn", "S", "Cd", "S", "Cd", "S", "Cd", "S", "In", "As", "Al", "As", "Al", "As", "In", "P", "In", "P", "Al", "P", "In", "P", "In", "P", "Al", "As", "In", "P", "Al", "P", "In", "P", "In", "P", "Al", "As", "Al", "P", "In", "P", "In", "As", "Al", "As", "Al", "As", "In", "P", "In", "P", "Al", "P", "In", "P", "In", "P", "Al", "As", "In", "P", "Al", "P", "In", "P", "In", "P", "Al", "As", "Al", "P", "In", "P"], "positions_A": [[0.024, -0.032, 0.995], [0.003, 1.493, 2.785], [1.975, 2.819, 2.877], [2.018, 4.26, 0.993], [0.045, -0.021, 4.822], [0.134, 1.349, 6.951], [1.979, 2.792, 6.898], [1.881, 4.034, 4.891], [0.026, 5.607, 0.966], [0.133, 6.862, 2.964], [1.977, 8.327, 2.871], [1.906, 9.873, 1.091], [0.04, 5.481, 4.859], [0.003, 6.738, 6.845], [1.967, 8.349, 6.869], [2.007, 9.722, 4.74], [3.986, 0.019, 0.916], [4.016, 1.625, 2.886], [6.058, 2.826, 2.834], [6.015, 4.31, 1.004], [3.967, -0.024, 4.814], [3.898, 1.47, 6.856], [6.068, 2.79, 6.868], [6.144, 4.168, 4.735], [3.991, 5.632, 0.87], [3.897, 6.99, 2.779], [6.069, 8.294, 2.882], [6.124, 9.96, 0.969], [3.968, 5.48, 4.815], [4.02, 6.87, 6.932], [6.073, 8.349, 6.876], [6.021, 9.864, 4.859], [0.036, -0.028, 8.836], [0.003, 1.504, 10.615], [1.978, 2.814, 10.728], [2.013, 4.179, 8.807], [0.038, -0.026, 12.631], [0.101, 1.375, 14.754], [1.974, 2.788, 14.783], [1.896, 4.014, 12.753], [0.037, 5.499, 8.837], [0.137, 6.854, 10.761], [1.974, 8.339, 10.716], [1.876, 9.852, 8.917], [0.047, 5.474, 12.684], [0.02, 6.901, 14.564], [1.987, 8.519, 14.791], [2.005, 9.749, 12.572], [3.972, -0.048, 8.886], [4.018, 1.614, 10.817], [6.057, 2.825, 10.715], [6.018, 4.303, 8.909], [3.969, -0.031, 12.747], [3.887, 1.345, 14.912], [6.026, 2.837, 14.809], [6.144, 4.149, 12.627], [3.979, 5.522, 8.822], [3.895, 6.992, 10.64], [6.074, 8.309, 10.719], [6.146, 9.99, 8.808], [3.975, 5.472, 12.681], [4.001, 6.971, 14.719], [6.05, 8.466, 14.784], [6.02, 9.879, 12.693], [0.059, 11.37, 16.899], [0.087, 1.55, 18.986], [2.048, 2.957, 18.89], [2.001, 4.16, 16.783], [0.003, 11.351, 20.845], [8.02, 1.387, 22.826], [2.074, 2.909, 22.828], [2.129, 4.396, 20.756], [8.039, 5.786, 16.852], [0.003, 7.422, 18.805], [2.039, 8.68, 18.873], [2.111, 9.925, 16.867], [0.019, 5.82, 20.805], [0.012, 7.197, 22.912], [2.034, 8.658, 22.911], [2.01, 10.074, 20.8], [3.927, 11.396, 16.82], [3.907, 1.403, 18.859], [5.965, 2.971, 18.869], [6.014, 4.352, 16.788], [4.002, 11.382, 20.881], [4.011, 1.281, 22.904], [5.944, 2.931, 22.904], [5.905, 4.473, 20.888], [3.993, 5.78, 16.941], [4.005, 7.314, 18.977], [5.985, 8.664, 18.89], [5.903, 9.993, 16.855], [3.998, 5.837, 20.852], [3.995, 7.099, 22.835], [5.991, 8.629, 22.86], [6.011, 10.09, 20.779], [0.056, 11.411, 25.059], [0.095, 1.519, 27.207], [2.052, 2.937, 27.117], [2.012, 4.25, 25.076], [0.015, 11.349, 29.091], [8.041, 1.303, 31.131], [2.036, 2.88, 30.975], [2.124, 4.414, 28.958], [8.016, 5.857, 25.039], [0.009, 7.424, 27.051], [2.051, 8.667, 27.08], [2.126, 9.961, 25.088], [0.028, 5.844, 29.044], [0.006, 7.036, 31.262], [2.003, 8.518, 31.073], [2.015, 10.042, 29.028], [3.957, 11.419, 24.951], [3.913, 1.386, 27.006], [5.975, 2.948, 27.074], [6.015, 4.349, 24.995], [4.006, 11.374, 29.037], [4.02, 1.366, 30.953], [6.008, 2.886, 31.017], [5.926, 4.489, 29.066], [4.027, 5.869, 25.058], [4.017, 7.302, 27.182], [5.992, 8.642, 27.117], [5.91, 9.989, 25.087], [4.006, 5.845, 29.07], [4.009, 7.007, 31.119], [6.03, 8.514, 31.028], [6.022, 10.07, 29.008]]}, "notes_on_the_results": {"why_null": "Values of electrons, holes and alignment_as_calculated that aren't known to be sound are left out."}, "run_times": ["r²SCAN+rVV10 relaxation of a strained layer in VASP, 2 runs (32 atoms): 1,045 to 2,276 s each on 16 vCPUs (AMD EPYC).", "r²SCAN and HSE06 levels of a strained layer in VASP, 2 runs (32 atoms): 1,122 to 1,438 s each on 16 vCPUs (AMD EPYC).", "r²SCAN levels of a strained layer, without and with spin–orbit coupling, in VASP, 2 runs (32 atoms): 420 to 705 s each on 16 vCPUs (AMD EPYC).", "r²SCAN relaxation of the superlattice in VASP (128 atoms): 1,539 s on 60 vCPUs (AMD EPYC)."]}